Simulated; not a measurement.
{"series": "Reduction of Sn(IV) with 1 × oxalate, at a net charge of q, to Sn(II), with a proton for each electron", "what_changes": "the net charge q, by protons", "about": "These values are gathered from the members' own records, and the series may have further members that aren't given here. A pair of members is compared in the methods that have both. The methods disagree on it if two put it in opposite orders, each by more than any stated margin, and it's otherwise too close to tell if one is within that margin. Signs are counted likewise. A percentage is null where the mean size is within the margin. Agreement between methods doesn't show that they're right.", "quantities": [{"quantity": "standard potential against the hydrogen electrode, in V, with 12 outer waters", "methods_and_checks": ["Single points in def2-TZVPD and SMD water, with any CCSD(T) in a local approximation (DLPNO) and near its basis limit, on B3LYP-D4's structures and vibrations of the lowest forms that a learned potential proposed, at 25 °C. Any CCSD(T) has ωB97M-V's outer waters. All methods share their arrangements, which scatter by about 6 kJ/mol a solute, so small differences between members may be chance. Against 76 potentials that were measured, or follow from measured constants, ωB97M-V's values with 12 outer waters were 0.20 V off on average (34% of their mean size), with a mean error of +0.12. The other methods' average misses were: PBE0-D3(BJ) 0.19, r²SCAN-D4 0.31, CCSD(T) 0.08 (on 12). Between like-charged cases that differ only in the ion or the ligand, the 104 changes were off by 35% of their measured mean size, and 96% of the 83 of 0.2 V or more had the right sign. Within one oxidation state, the 46 changes were off by 14% of their measured mean size, and 100% of the 35 of 0.2 V or more had the right sign. The check of ωB97M-V, whose marks were 0.3 V, 50% and 85%, was passed."], "members": [{"member": "q = 0", "note": "[Sn(C₂O₄)(OH)₂(H₂O)₂] + 2 H⁺ + 2 e⁻ ⇌ [Sn(C₂O₄)(H₂O)₂] + 2 H₂O.", "ωB97M-V": 0.16, "PBE0-D3(BJ)": 0.25, "r²SCAN-D4": 0.07, "CCSD(T)": 0.1}, {"member": "q = −1", "note": "[Sn(C₂O₄)(OH)₃(H₂O)]⁻ + 2 H⁺ + 2 e⁻ ⇌ [Sn(C₂O₄)(OH)(H₂O)]⁻ + 2 H₂O.", "ωB97M-V": 0.09, "PBE0-D3(BJ)": 0.19, "r²SCAN-D4": 0.05}, {"member": "q = −2", "note": "[Sn(C₂O₄)(OH)₄]²⁻ + 2 H⁺ + 2 e⁻ ⇌ [Sn(C₂O₄)(OH)₂]²⁻ + 2 H₂O.", "ωB97M-V": -0.06, "PBE0-D3(BJ)": 0.06, "r²SCAN-D4": -0.09, "CCSD(T)": -0.12}], "agreement": {"margin": 0.05, "all methods": {"on_each_member's_sign": {"agree": 1, "disagree": 1, "too_close_to_tell": 1}, "on_each_pair's_order": {"agree": 2, "disagree": 0, "too_close_to_tell": 1}}, "PBE0-D3(BJ) against ωB97M-V": {"on_each_member's_sign": {"agree": 2, "disagree": 1}, "on_each_pair's_order": {"agree": 3, "disagree": 0}, "mean_difference": 0.103, "mean_absolute_difference_as_percent_of_the_mean_size": 100.0, "mean_absolute_difference_in_changes_between_members_as_percent_of_their_mean_size": 13.6}, "r²SCAN-D4 against ωB97M-V": {"on_each_member's_sign": {"agree": 2, "disagree": 0, "too_close_to_tell": 1}, "on_each_pair's_order": {"agree": 2, "disagree": 0, "too_close_to_tell": 1}, "mean_difference": -0.0533, "mean_absolute_difference_as_percent_of_the_mean_size": 51.6, "mean_absolute_difference_in_changes_between_members_as_percent_of_their_mean_size": 27.3}, "CCSD(T) against ωB97M-V": {"on_each_member's_sign": {"agree": 2, "disagree": 0}, "on_each_pair's_order": {"agree": 1, "disagree": 0}, "mean_difference": -0.06, "mean_absolute_difference_as_percent_of_the_mean_size": 54.5, "mean_absolute_difference_in_changes_between_members_as_percent_of_their_mean_size": 0.0}}}, {"quantity": "standard potential against the hydrogen electrode, in V, with no outer waters", "methods_and_checks": ["Single points in def2-TZVPD and SMD water, with any CCSD(T) in a local approximation (DLPNO) and near its basis limit, on B3LYP-D4's structures and vibrations of the lowest forms that a learned potential proposed, at 25 °C. Each species' form was chosen by ωB97M-V, allowing for outer waters, and so needn't be its lowest without them, or in another method. Against 76 potentials that were measured, or follow from measured constants, ωB97M-V's values with no outer waters were 0.47 V off on average (83% of their mean size), with a mean error of +0.43. The other methods' average misses were: PBE0-D3(BJ) 0.36, r²SCAN-D4 0.27, LC-ωPBE-D3(BJ) 0.44, CCSD(T) 0.29 (on 12). Between like-charged cases that differ only in the ion or the ligand, the 104 changes were off by 29% of their measured mean size, and 99% of the 83 of 0.2 V or more had the right sign. Within one oxidation state, the 46 changes were off by 18% of their measured mean size, and 100% of the 35 of 0.2 V or more had the right sign. The check of ωB97M-V, whose marks were 0.3 V, 50% and 85%, was missed."], "members": [{"member": "q = 0", "note": "[Sn(C₂O₄)(OH)₂(H₂O)₂] + 2 H⁺ + 2 e⁻ ⇌ [Sn(C₂O₄)(H₂O)₂] + 2 H₂O.", "ωB97M-V": 0.42, "PBE0-D3(BJ)": 0.48, "r²SCAN-D4": 0.3, "LC-ωPBE-D3(BJ)": 0.32, "CCSD(T)": 0.36}, {"member": "q = −1", "note": "[Sn(C₂O₄)(OH)₃(H₂O)]⁻ + 2 H⁺ + 2 e⁻ ⇌ [Sn(C₂O₄)(OH)]⁻ + 3 H₂O.", "ωB97M-V": 0.3, "PBE0-D3(BJ)": 0.37, "r²SCAN-D4": 0.2, "LC-ωPBE-D3(BJ)": 0.22, "CCSD(T)": 0.27}, {"member": "q = −2", "note": "[Sn(C₂O₄)(OH)₄]²⁻ + 2 H⁺ + 2 e⁻ ⇌ [Sn(C₂O₄)(OH)₂]²⁻ + 2 H₂O.", "ωB97M-V": 0.03, "PBE0-D3(BJ)": 0.1, "r²SCAN-D4": -0.05, "LC-ωPBE-D3(BJ)": -0.06, "CCSD(T)": -0.02}], "agreement": {"margin": 0.05, "all methods": {"on_each_member's_sign": {"agree": 2, "disagree": 1}, "on_each_pair's_order": {"agree": 3, "disagree": 0}}, "PBE0-D3(BJ) against ωB97M-V": {"on_each_member's_sign": {"agree": 2, "disagree": 0, "too_close_to_tell": 1}, "on_each_pair's_order": {"agree": 3, "disagree": 0}, "mean_difference": 0.0667, "mean_absolute_difference_as_percent_of_the_mean_size": 26.7, "mean_absolute_difference_in_changes_between_members_as_percent_of_their_mean_size": 2.6}, "r²SCAN-D4 against ωB97M-V": {"on_each_member's_sign": {"agree": 2, "disagree": 0, "too_close_to_tell": 1}, "on_each_pair's_order": {"agree": 3, "disagree": 0}, "mean_difference": -0.1, "mean_absolute_difference_as_percent_of_the_mean_size": 40.0, "mean_absolute_difference_in_changes_between_members_as_percent_of_their_mean_size": 10.3}, "LC-ωPBE-D3(BJ) against ωB97M-V": {"on_each_member's_sign": {"agree": 2, "disagree": 0, "too_close_to_tell": 1}, "on_each_pair's_order": {"agree": 3, "disagree": 0}, "mean_difference": -0.09, "mean_absolute_difference_as_percent_of_the_mean_size": 36.0, "mean_absolute_difference_in_changes_between_members_as_percent_of_their_mean_size": 5.1}, "CCSD(T) against ωB97M-V": {"on_each_member's_sign": {"agree": 2, "disagree": 0, "too_close_to_tell": 1}, "on_each_pair's_order": {"agree": 3, "disagree": 0}, "mean_difference": -0.0467, "mean_absolute_difference_as_percent_of_the_mean_size": 18.7, "mean_absolute_difference_in_changes_between_members_as_percent_of_their_mean_size": 7.7}}}]}